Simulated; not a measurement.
{"material": "amorphous SiO₂/largely crystalline HfO₂ with an oxide layer of 75% B and 25% Ba", "family": "dipole layers between amorphous silica and largely crystalline hafnia", "design": {"dopant": "B", "codopant": "Ba", "share": 25}, "added_cations_1e14_per_cm2": {"B": 5.44, "Ba": 1.81}, "method": "Learned potentials made this structure. NEP89 quenched the two films, and PET-MAD relaxed them, and then, with every mass set to 25 u, melted the middle of the stack at 5000 K, held it at 3200 K for 4.5 ps, cooled it to 1400 K in 9 ps and then to 100 K, and relaxed it. r²SCAN at 500 eV (PAW, Γ point, dipole correction) then relaxed it for up to 12 steps, towards 0.12 eV/Å. Atoms tagged 0 stayed where the potentials put them, and those tagged 2 moved as one body. The undoped stacks' and crystalline oxides' values were calculated beforehand in the DFT code, with the same PAW files. A threshold shift is the vacuum step of a blank, which is the same stack with a layer of HfO₂, less this stack's.", "check_against_measurements": "This method missed its check: for six elements, differences between mean shifts were 0.32 V off, where 0.25 was allowed and predicting no change gives 0.44. That supports a large change's direction, and not its size. The other quantities are unchecked. No measured shift was compared for B. No measured shift was compared for Ba.", "limits": "There is no silicon channel, gate metal or fixed charge, and the layer was put at the interface by hand. The potentials have no explicit long-range electrostatics. PET-MAD's energies favour large dipoles more than r²SCAN's do, so it probably exaggerates differences between layers. The slab's free faces can set its gap. The melt's height is fixed by an assumed volume for each oxide, which the added thickness mostly repeats.", "note": "This is one small glass. Its step scatters from glass to glass by 0.6 to 1.2 V, depending on the layer, so only the mean of many is a prediction. A state's shares are as the DFT code divides it among the atoms, and another division would give other shares.", "zero_of_the_shifts": "The blank only adds HfO₂ to HfO₂, which should shift nothing, yet its vacuum step lies 0.26 ± 0.05 V from that of the stack with no layer, for an unknown cause. So the zero of these shifts is unsure by about that much, and those from the blank were mostly more negative than the measured ones.", "threshold_shift_of_all_cells_V": {"mean": -0.662, "standard_error": 0.083, "cells": 128, "mean_from_the_stack_with_no_layer": -0.397}, "r2SCAN": {"vacuum_step_hafnia_less_silica_eV": -0.589, "slab_gap_eV": 4.394, "highest_filled_state_shares": {"Si": 0.0, "O": 0.94, "Hf": 0.05, "B": 0.0, "Ba": 0.0}, "lowest_empty_state_shares": {"Si": 0.0, "O": 0.39, "Hf": 0.61, "B": 0.0, "Ba": 0.0}, "threshold_shift_V": -0.659, "largest_force_left_eV_per_angstrom": 0.445, "dopants": {"B": {"effective_coordination_number": 2.79, "oxygen_bond_angstrom": 1.36, "share_of_its_oxygens_on_Si": 0.21, "share_of_its_oxygens_on_Hf": 0.5}, "Ba": {"effective_coordination_number": 6.21, "oxygen_bond_angstrom": 2.761, "share_of_its_oxygens_on_Si": 0.43, "share_of_its_oxygens_on_Hf": 0.36}}, "Si_O_Si_bridges": 47, "oxygens_on_one_Si": 3, "O_O_bonds": 0}, "structure_from_the_learned_potentials": {"cell_angstrom": [10.5, 10.5, 29.0], "elements": "Si O O O O O O Si O Si O O Si O Si Si O O O O O O O Si O Si Si Si O Si O O Si O Si O O O Si Si O O O O O O Si Si O O O O O O Si Si O O O O O Si Si O O O O Si O Si O Si Hf O O Hf O O Hf Hf Hf O O Hf O O Hf O O O O O O Hf Hf O O Hf O O O O O O O O Hf O O Hf O O Hf Hf O O Hf O O O O O O Hf O Hf O O O Hf O O O Hf Hf Hf Hf O O O O O Hf Hf O B B O O O O O O O O B O B Ba Ba B O B", "tags": "1110101010101110100110010101011000111110100101100001110011010011010000012111122211122211212122121112111211122212212212112221211112122121212122221111111111111111111", "positions_angstrom": [[7.286, 4.227, 11.886], [2.756, 9.867, 11.356], [2.331, 4.954, 13.807], [4.388, 4.452, 6.178], [2.35, 7.115, 11.866], [7.135, 4.186, 6.111], [2.145, 1.98, 11.923], [8.097, 5.47, 6.487], [6.412, 2.908, 12.19], [2.338, 1.19, 5.923], [6.297, 1.645, 9.849], [5.652, 2.505, 7.556], [5.955, 7.748, 9.688], [7.264, 6.768, 9.753], [9.89, 5.12, 12.694], [0.326, 8.301, 8.548], [8.416, 8.557, 11.995], [5.387, 7.601, 8.156], [7.51, 8.94, 7.089], [7.207, 0.444, 11.905], [4.358, 6.074, 13.055], [2.685, 3.723, 7.891], [7.8, 0.941, 7.68], [1.631, 3.387, 11.237], [9.202, 10.196, 5.534], [6.107, 1.501, 11.423], [0.176, 9.542, 5.865], [2.892, 5.689, 12.477], [9.549, 5.746, 5.786], [3.165, 0.934, 11.172], [9.749, 6.324, 11.616], [5.148, 8.707, 5.894], [6.307, 1.23, 8.327], [0.181, 9.492, 7.479], [1.88, 8.512, 11.122], [6.664, 5.641, 12.305], [9.607, 8.168, 9.614], [4.891, 6.919, 10.63], [7.34, 5.273, 9.158], [5.132, 10.328, 6.15], [8.595, 4.106, 12.824], [1.743, 5.409, 5.95], [5.978, 4.854, 8.392], [2.794, 4.55, 11.293], [0.517, 6.892, 7.757], [3.286, 1.514, 9.643], [5.48, 6.732, 12.121], [0.481, 6.482, 6.183], [0.49, 7.967, 5.398], [2.345, 2.781, 5.465], [3.814, 0.568, 5.605], [6.345, 9.1, 10.483], [1.673, 8.411, 9.505], [0.411, 4.033, 12.061], [2.765, 4.144, 6.32], [6.256, 7.944, 6.825], [7.698, 4.231, 10.334], [5.936, 8.12, 12.759], [8.501, 5.274, 8.062], [4.627, 1.048, 11.848], [6.557, 0.323, 5.488], [7.849, 10.387, 6.418], [6.996, 9.287, 12.182], [0.421, 8.737, 11.787], [1.267, 0.123, 5.293], [1.184, 2.938, 9.729], [5.297, 0.058, 7.776], [2.272, 2.344, 8.636], [1.971, 1.234, 7.506], [5.749, 4.013, 7.002], [7.004, 6.656, 6.207], [9.63, 7.914, 11.229], [9.937, 2.231, 23.272], [3.856, 0.139, 16.419], [6.646, 2.296, 17.805], [0.416, 5.914, 19.648], [6.976, 0.524, 20.099], [3.539, 3.98, 23.698], [2.097, 7.479, 22.177], [4.688, 5.728, 23.265], [2.763, 4.053, 18.287], [3.764, 3.287, 14.908], [4.637, 7.643, 19.513], [9.935, 5.73, 23.28], [5.937, 5.729, 21.68], [5.979, 0.478, 23.646], [0.24, 2.015, 19.584], [6.797, 5.831, 18.019], [8.788, 7.482, 23.707], [4.093, 2.48, 17.743], [8.791, 0.487, 23.706], [1.881, 7.521, 20.097], [8.788, 3.979, 23.702], [4.686, 9.226, 23.27], [0.552, 9.263, 19.591], [0.687, 9.224, 21.695], [3.948, 8.211, 16.6], [7.918, 3.993, 17.843], [5.382, 9.31, 15.177], [0.73, 3.982, 23.645], [7.168, 7.459, 20.07], [1.677, 4.179, 16.61], [9.248, 5.421, 18.709], [3.215, 9.227, 21.883], [9.802, 7.655, 19.737], [6.978, 8.74, 17.85], [3.06, 7.456, 18.279], [8.466, 2.232, 21.883], [0.731, 0.48, 23.645], [7.352, 7.481, 22.173], [6.654, 3.955, 15.956], [3.539, 7.478, 23.697], [9.938, 9.23, 23.282], [5.522, 5.653, 19.56], [8.465, 9.233, 21.896], [3.211, 5.729, 21.881], [5.333, 2.522, 16.084], [0.694, 2.229, 21.689], [6.995, 3.955, 19.844], [4.407, 3.91, 19.806], [0.685, 5.733, 21.693], [3.218, 2.228, 21.888], [5.98, 3.985, 23.645], [5.675, 2.19, 19.531], [3.54, 0.477, 23.701], [6.067, 9.271, 19.529], [1.512, 4.051, 19.948], [4.113, 5.626, 17.948], [1.633, 6.044, 18.121], [7.353, 0.482, 22.178], [4.618, 0.311, 19.252], [8.464, 5.732, 21.892], [5.979, 7.475, 23.641], [8.319, 7.279, 18.322], [7.35, 3.982, 22.173], [2.948, 0.607, 18.197], [4.686, 2.229, 23.277], [9.849, 0.273, 19.465], [5.94, 2.235, 21.695], [8.67, 6.131, 16.168], [0.729, 7.481, 23.655], [5.94, 9.225, 21.688], [2.101, 3.978, 22.172], [2.102, 0.478, 22.174], [1.628, 2.108, 18.149], [4.344, 9.418, 16.089], [9.496, 5.391, 15.431], [9.831, 8.632, 17.435], [7.274, 9.76, 13.898], [1.277, 3.064, 14.662], [1.891, 0.441, 20.085], [10.021, 5.764, 14.175], [1.993, 9.281, 18.1], [6.287, 1.061, 15.065], [9.878, 4.068, 15.852], [2.554, 3.73, 14.492], [9.926, 10.463, 15.715], [9.858, 9.555, 16.558], [8.828, 1.527, 14.067], [5.91, 6.53, 15.606], [0.767, 3.739, 15.758], [9.353, 2.849, 18.54], [6.297, 10.229, 14.722]]}, "structure_after_r2SCAN": {"cell_angstrom": [10.5, 10.5, 29.0], "elements": "Si O O O O O O Si O Si O O Si O Si Si O O O O O O O Si O Si Si Si O Si O O Si O Si O O O Si Si O O O O O O Si Si O O O O O O Si Si O O O O O Si Si O O O O Si O Si O Si Hf O O Hf O O Hf Hf Hf O O Hf O O Hf O O O O O O Hf Hf O O Hf O O O O O O O O Hf O O Hf O O Hf Hf O O Hf O O O O O O Hf O Hf O O O Hf O O O Hf Hf Hf Hf O O O O O Hf Hf O B B O O O O O O O O B O B Ba Ba B O B", "tags": "1110101010101110100110010101011000111110100101100001110011010011010000012111122211122211212122121112111211122212212212112221211112122121212122221111111111111111111", "positions_angstrom": [[7.18, 4.148, 11.84], [2.614, 9.91, 11.39], [2.075, 5.01, 13.7], [4.388, 4.452, 6.178], [2.245, 7.162, 11.846], [7.135, 4.186, 6.111], [2.09, 2.023, 11.895], [8.097, 5.47, 6.487], [6.312, 2.836, 12.158], [2.338, 1.19, 5.923], [6.295, 1.58, 9.858], [5.652, 2.505, 7.556], [5.896, 7.712, 9.703], [7.229, 6.754, 9.769], [9.753, 5.065, 12.686], [0.326, 8.301, 8.548], [8.27, 8.506, 12.041], [5.387, 7.601, 8.156], [7.51, 8.94, 7.089], [7.123, 0.366, 11.956], [4.196, 5.947, 12.946], [2.685, 3.723, 7.891], [7.8, 0.941, 7.68], [1.489, 3.373, 11.176], [9.202, 10.196, 5.534], [6.043, 1.414, 11.421], [0.176, 9.542, 5.865], [2.701, 5.69, 12.382], [9.549, 5.746, 5.786], [3.089, 0.949, 11.18], [9.655, 6.316, 11.651], [5.148, 8.707, 5.894], [6.307, 1.23, 8.327], [0.181, 9.492, 7.479], [1.757, 8.558, 11.139], [6.527, 5.543, 12.217], [9.583, 8.146, 9.612], [4.807, 6.853, 10.574], [7.338, 5.265, 9.162], [5.132, 10.328, 6.15], [8.46, 4.04, 12.8], [1.743, 5.409, 5.95], [5.978, 4.854, 8.392], [2.596, 4.587, 11.18], [0.517, 6.892, 7.757], [3.27, 1.525, 9.652], [5.353, 6.624, 12.075], [0.481, 6.482, 6.183], [0.49, 7.967, 5.398], [2.345, 2.781, 5.465], [3.814, 0.568, 5.605], [6.216, 9.053, 10.54], [1.635, 8.455, 9.516], [0.234, 3.974, 11.975], [2.765, 4.144, 6.32], [6.256, 7.944, 6.825], [7.659, 4.18, 10.306], [5.784, 7.988, 12.773], [8.501, 5.274, 8.062], [4.562, 0.968, 11.837], [6.557, 0.323, 5.488], [7.849, 10.387, 6.418], [6.826, 9.212, 12.262], [0.289, 8.75, 11.792], [1.267, 0.123, 5.293], [1.109, 2.884, 9.664], [5.297, 0.058, 7.776], [2.272, 2.344, 8.636], [1.971, 1.234, 7.506], [5.749, 4.013, 7.002], [7.004, 6.656, 6.207], [9.507, 7.907, 11.243], [9.114, 2.632, 23.204], [3.468, 0.434, 16.446], [6.071, 2.569, 17.859], [-0.321, 6.286, 19.55], [6.199, 0.916, 20.055], [2.716, 4.38, 23.631], [1.273, 7.879, 22.109], [3.864, 6.129, 23.197], [2.097, 4.402, 18.218], [3.631, 3.428, 14.76], [3.848, 8.035, 19.398], [9.112, 6.131, 23.212], [5.114, 6.13, 21.612], [5.156, 0.878, 23.578], [-0.456, 2.413, 19.46], [6.104, 6.274, 17.874], [7.964, 7.882, 23.639], [3.482, 2.776, 17.695], [7.967, 0.888, 23.639], [1.116, 7.876, 19.975], [7.965, 4.38, 23.634], [3.863, 9.626, 23.202], [-0.141, 9.679, 19.532], [-0.137, 9.624, 21.627], [3.267, 8.529, 16.51], [7.243, 4.415, 17.713], [4.783, 9.472, 15.045], [-0.093, 4.382, 23.577], [6.334, 7.834, 20.028], [1.508, 4.417, 16.251], [8.474, 5.911, 18.66], [2.391, 9.628, 21.815], [9.066, 8.112, 19.68], [6.25, 9.247, 17.872], [2.31, 7.789, 18.162], [7.643, 2.632, 21.815], [-0.093, 0.881, 23.577], [6.529, 7.881, 22.105], [5.994, 4.134, 15.988], [2.716, 7.879, 23.63], [9.114, 9.63, 23.214], [4.811, 6.047, 19.462], [7.642, 9.633, 21.828], [2.388, 6.129, 21.814], [4.875, 2.544, 16.121], [-0.13, 2.63, 21.622], [6.204, 4.396, 19.798], [3.632, 4.328, 19.705], [-0.138, 6.134, 21.625], [2.394, 2.628, 21.82], [5.157, 4.386, 23.577], [4.952, 2.592, 19.474], [2.716, 0.877, 23.633], [5.24, 9.694, 19.495], [0.743, 4.418, 19.869], [3.43, 6.005, 17.841], [0.929, 6.281, 18.007], [6.53, 0.882, 22.111], [3.821, 0.699, 19.271], [7.641, 6.132, 21.824], [5.156, 7.876, 23.573], [7.524, 7.753, 18.383], [6.527, 4.382, 22.105], [2.266, 0.97, 18.087], [3.862, 2.629, 23.21], [9.171, 0.655, 19.185], [5.116, 2.636, 21.627], [8.234, 5.411, 16.058], [-0.094, 7.881, 23.587], [5.117, 9.625, 21.62], [1.278, 4.379, 22.104], [1.279, 0.878, 22.106], [0.965, 2.51, 18.028], [3.812, 9.677, 16.021], [9.231, 4.957, 15.335], [9.024, 8.614, 17.099], [6.895, 9.729, 13.977], [1.264, 2.928, 14.531], [1.15, 0.844, 19.991], [9.819, 5.597, 14.211], [1.271, 9.647, 17.99], [5.964, 1.095, 15.116], [9.77, 3.668, 15.607], [2.388, 3.8, 14.418], [9.836, 10.45, 15.57], [9.428, 9.534, 16.318], [8.458, 1.572, 14.2], [4.909, 6.501, 15.54], [0.661, 3.638, 15.54], [8.732, 3.35, 18.446], [5.874, 10.278, 14.723]]}, "run_times": ["melt and quench of 2 cells with the learned potential PET-MAD, 64 runs (163 atoms): 2,264 to 5,945 s each on 4 vCPUs (AMD EPYC, Intel Xeon).", "r²SCAN relaxation, 128 runs (163 atoms): 100 to 1,123 s each on 16 vCPUs (AMD EPYC, Intel Xeon).", "HSE06 single point, 4 runs (163 atoms): 363 to 443 s each on 16 vCPUs (AMD EPYC)."]}